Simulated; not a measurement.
{"formula": "CuZnF4", "space_group": "C2/c", "property": "band gap", "method": {"name": "HSE06, without phonons or spin–orbit coupling", "program": "dft", "known_error": "In our tests on 44 magnetic insulators of 3d metals, HSE06 missed the measured gap, mostly an edge of absorption, by 0.7 eV on average, and was usually too wide."}, "notes": ["Whether the gap is direct is judged in the zone of the magnetic cell, which is twice as large as the crystal's primitive cell and folds its bands.", "Excitations within a partly filled d shell can absorb light far below this gap.", "The remaining notes are on the crystal's structure and ground state.", "r²SCAN can choose the wrong magnetic order, or give one to a crystal that really has none."], "caution": "The crystal's structure or ground state is in some doubt; see the notes after the results.", "values": {"band_gap_eV": 5.29, "gap_type": "indirect", "least_direct_gap_eV": 5.4, "sizes_of_the_largest_moments_within_atomic_spheres_μB": {"Cu": 0.82}}, "structure": {"cell": {"a": 10.888, "b": 5.546, "c": 4.901, "beta": 112.82}, "sites": [["Cu", "4c", 0.25, 0.25, 0], ["Zn", "4e", 0, 0.1966, 0.25], ["F", "8f", 0.108, 0.1059, 0.6784], ["F", "8f", 0.1349, 0.3818, 0.1707]], "relaxed_in": "r²SCAN", "starting_structure": "a calculated one from the Alexandria database"}, "ground_state": {"method": "r²SCAN", "program": "dft", "energy_above_hull_meV_per_atom": 34, "band_gap_eV": 2.06, "magnetic_order": "antiferromagnetic"}, "notes_on_the_results": {"notes": ["The remaining notes are on the crystal's structure and ground state.", "Learned potentials relaxed some other structures of this formula and put them higher, and DFT didn't calculate them, so one may still be lower."]}, "run_times": {"this_property": ["HSE06 single point with band energies (24 atoms, 30 k-points, bands at 9 k-points, spin-polarised): 71 s on 16 vCPUs (AMD EPYC)."]}}